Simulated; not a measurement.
{"formula": "LiBi2Cl7", "space_group": "P-1", "property": "Bader charges", "method": {"name": "r²SCAN+rVV10, with Bader's analysis of the density", "program": "our DFT code", "known_error": "In our tests on over 100 crystals, our DFT code's and VASP's mean charges of an element differed by 0.01 e in the median, and by about 0.3 e at most, in perchlorates, where our DFT code's match a calculation with all the electrons."}, "notes": ["Sites are numbered by element in the order of the structure's list, and are given only where an element's atoms differ by 0.05 e or more.", "A Bader charge is not an oxidation state: in a salt it's usually smaller, and in an alloy it also counts how the atoms share the space.", "Our own script averages the atoms' charges, and gives any maximum of the density on a bond between two like atoms of a non-metal or metalloid to those atoms.", "The values leave out spin–orbit coupling.", "The remaining notes are on the crystal's structure and ground state.", "Without spin–orbit coupling, the gap in r²SCAN+rVV10 of a compound of Pb, Bi or Po can be far wider than the real one, as it is in PbTe and Bi₂Te₃.", "With spin–orbit coupling a gap in r²SCAN+rVV10 is usually too narrow, so it needn't be nearer the real one than the gap without."], "values": {"mean_charges_e": {"Li": 0.92, "Bi": 1.77, "Cl": -0.64}, "charges_of_unlike_sites_e": {"Cl1": -0.62, "Cl2": -0.71, "Cl3": -0.57, "Cl4": -0.68, "Cl5": -0.67, "Cl6": -0.61, "Cl7": -0.58}, "mean_basin_volumes_Å3": {"Li": 4.2, "Bi": 20.3, "Cl": 31.9}}, "structure": {"cell": {"a": 7.081, "b": 8.301, "c": 10.635, "alpha": 74.56, "beta": 71.06, "gamma": 74.08}, "sites": [["Li", "2i", 0.1777, 0.39, 0.3838], ["Bi", "2i", 0.0851, 0.2523, 0.9614], ["Bi", "2i", 0.1925, 0.8736, 0.3281], ["Cl", "2i", 0.1227, 0.9676, 0.8385], ["Cl", "2i", 0.1824, 0.5929, 0.5212], ["Cl", "2i", 0.1957, 0.5623, 0.8681], ["Cl", "2i", 0.2177, 0.6231, 0.1845], ["Cl", "2i", 0.2288, 0.0719, 0.4817], ["Cl", "2i", 0.338, 0.1542, 0.1174], ["Cl", "2i", 0.4235, 0.2389, 0.7075]], "relaxed_in": "r²SCAN+rVV10", "starting_structure": "a calculated one from the Open Quantum Materials Database"}, "ground_state": {"method": "r²SCAN+rVV10", "program": "our DFT code", "energy_above_hull_meV_per_atom": 46, "magnetic_order": "none"}, "notes_on_the_results": {"notes": ["The basins leave out 4% of the cell, where the density is under 0.001 electrons per bohr³."]}, "run_times": {"this_property": ["Our DFT code, r²SCAN+rVV10 single point with Bader charges (20 atoms, 72 k-points): 24 s on 16 vCPUs (Intel Xeon)."]}}